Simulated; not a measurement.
{"formula": "SrGe3S4", "space_group": "Pm", "property": "Raman spectrum", "method": {"name": "harmonic modes at Γ, from force constants, Born charges and Raman tensors by perturbation theory in r²SCAN, with Placzek's formula for a powder's areas at 532 nm and 300 K, off resonance", "program": "The DFT code, with our own scripts for the modes, their symmetries and their areas", "known_error": "In our tests on 40 insulators, half of 110 measured Raman lines were met within 1.4%, and nine in ten within 7%; the line of largest area was the one that is measured strongest in 8 of 10 crystals (whose spectra we took from memory), and no efficiency was set against a measured one."}, "notes": ["Strongest means of largest area. Widths aren't calculated, and a narrow line may stand taller.", "Only a few kinds of bond are examined in naming a mode's motion, so it may also stretch others.", "Polar modes are given at their transverse frequencies, with only the Raman area that is scattered within about 15 cm⁻¹ of those. Their longitudinal and oblique waves scatter at other frequencies, and are left out of the lines, the total and the shares.", "Stability away from Γ wasn't calculated."], "caution": "Some of these results are doubtful; see the notes after them.", "structure": {"cell": {"a": 4.3, "b": 3.817, "c": 10.921, "beta": 91.49}, "sites": [["Sr", "1a", 0, 0, 0], ["Ge", "1a", 0.1774, 0, 0.5161], ["Ge", "1b", 0.5338, 0.5, 0.7159], ["Ge", "1b", 0.7737, 0.5, 0.2359], ["S", "1a", 0.4273, 0, 0.2316], ["S", "1a", 0.9023, 0, 0.7154], ["S", "1b", 0.4946, 0.5, 0.9287], ["S", "1b", 0.8477, 0.5, 0.4481]], "relaxed_in": "r²SCAN", "starting_structure": "a calculated one from the Open Quantum Materials Database"}, "values": {"lines_allowed_by_symmetry": 21, "strongest_line_cm-1": 60, "strongest_line_percent_of_area": 30, "strongest_line_efficiency_1e-9_per_cm_per_sr": 17000, "total_efficiency_1e-9_per_cm_per_sr": 55000, "lines": [{"frequency_cm-1": 48, "symmetry": "A′", "area_percent_of_strongest": null, "kinetic_energy_and_motion": "Ge 56%, S 35%"}, {"frequency_cm-1": 60, "symmetry": "A″", "area_percent_of_strongest": 100, "kinetic_energy_and_motion": "Ge 65%, Sr 19%, S 17%"}, {"frequency_cm-1": 69, "symmetry": "A′", "area_percent_of_strongest": 1, "kinetic_energy_and_motion": "Sr 39%, Ge 36%, S 24%"}, {"frequency_cm-1": 74, "symmetry": "A″", "area_percent_of_strongest": "<1", "kinetic_energy_and_motion": "Ge 75%, S 22%"}, {"frequency_cm-1": 84, "symmetry": "A″", "area_percent_of_strongest": 44, "kinetic_energy_and_motion": "Ge 45%, Sr 38%, S 17%"}, {"frequency_cm-1": 99, "symmetry": "A′", "area_percent_of_strongest": 6, "kinetic_energy_and_motion": "Ge 57%, S 30%"}, {"frequency_cm-1": 111, "symmetry": "A′", "area_percent_of_strongest": 7, "kinetic_energy_and_motion": "Ge 74%, S 26%"}, {"frequency_cm-1": 126, "symmetry": "A′", "area_percent_of_strongest": 7, "kinetic_energy_and_motion": "Ge 75%, S 18%"}, {"frequency_cm-1": 130, "symmetry": "A′", "area_percent_of_strongest": 4, "kinetic_energy_and_motion": "Sr 69%, Ge 19%"}, {"frequency_cm-1": 178, "symmetry": "A′", "area_percent_of_strongest": 22, "kinetic_energy_and_motion": "S 71%, Ge 28%"}, {"frequency_cm-1": 183, "symmetry": "A″", "area_percent_of_strongest": 64, "kinetic_energy_and_motion": "S 78%, Ge 22%; stretches Ge–S"}, {"frequency_cm-1": 198, "symmetry": "A″", "area_percent_of_strongest": 31, "kinetic_energy_and_motion": "S 68%, Ge 32%; stretches Ge–S"}, {"frequency_cm-1": 214, "symmetry": "A″", "area_percent_of_strongest": 3, "kinetic_energy_and_motion": "S 79%, Sr 19%"}, {"frequency_cm-1": 221, "symmetry": "A″", "area_percent_of_strongest": 15, "kinetic_energy_and_motion": "S 89%; stretches Ge–S"}, {"frequency_cm-1": 222, "symmetry": "A′", "area_percent_of_strongest": 5, "kinetic_energy_and_motion": "S 80%, Sr 17%"}, {"frequency_cm-1": 255, "symmetry": "A′", "area_percent_of_strongest": 2, "kinetic_energy_and_motion": "S 71%, Ge 28%"}, {"frequency_cm-1": 259, "symmetry": "A′", "area_percent_of_strongest": 2, "kinetic_energy_and_motion": "S 63%, Ge 37%; stretches Ge–S"}, {"frequency_cm-1": 270, "symmetry": "A′", "area_percent_of_strongest": 3, "kinetic_energy_and_motion": "S 82%, Ge 18%; stretches Ge–S"}, {"frequency_cm-1": 282, "symmetry": "A′", "area_percent_of_strongest": 6, "kinetic_energy_and_motion": "S 73%, Ge 26%; stretches Ge–S"}, {"frequency_cm-1": 313, "symmetry": "A′", "area_percent_of_strongest": 5, "kinetic_energy_and_motion": "S 79%, Ge 21%; stretches Ge–S"}, {"frequency_cm-1": 356, "symmetry": "A′", "area_percent_of_strongest": "<1", "kinetic_energy_and_motion": "S 77%, Ge 22%; stretches Ge–S"}], "optical_modes_by_where_symmetry_allows_them": {"Raman and infrared": "14A′ + 7A″"}, "mean_electronic_permittivity": 9.72}, "ground_state": {"method": "r²SCAN", "program": "dft", "energy_above_hull_meV_per_atom": 103, "magnetic_order": "none"}, "notes_on_the_results": {"notes": ["Its lines under 50 cm⁻¹ aren't counted among the strongest, in the shares or in the efficiencies. They lie close to the laser's own line, and their areas go nearly as the inverse square of an unsure frequency. As calculated, and in percent of the strongest line above 50 cm⁻¹, the area is 24 at 48 cm⁻¹.", "In the vibration at 60 cm⁻¹, with the largest move of an atom taken as 0.1 Å, the first-order changes of length include −0.03 to +0.03 Å for Ge–S (2.33 to 2.50 Å long, and changing most at 2.48) and −0.04 to +0.04 Å for Sr–Ge (3.37 Å long).", "For the three strongest lines above 50 cm⁻¹, the sites with at least 15% of the kinetic energy are: Ge1 (51%) and Sr (19%) in the A″ line at 60 cm⁻¹; S2 (78%) and Ge2 (20%) in the A″ line at 183 cm⁻¹; Sr (38%) and Ge2 (21%) in the A″ line at 84 cm⁻¹. An element's sites are numbered in the structure's order.", "With a least direct gap of only 0.95 eV in r²SCAN, the Raman strengths are rough, and in our test a gap of 1.2 eV gave ZnO the wrong strongest line. They grow fast as a gap narrows, so any error in the gap shows in them, and a laser of 2.33 eV that is near the real gap, or above it, gives other strengths, by resonance.", "The remaining notes are on the crystal's structure and ground state.", "At its size, the gap in r²SCAN is typically 20 to 40% too narrow, by our tests, and can be under half the real one."]}, "run_times": {"this_property": ["r²SCAN DFPT Γ-point phonons, permittivity and Born charges with their ground state (8 atoms, 120 k-points, 360-point k-mesh for the density and further k-points of its own for the field's response): 2.7 min on 16 vCPUs (Intel Xeon).", "r²SCAN DFPT Raman tensors and χ⁽²⁾ with their ground state (8 atoms, 108 k-points, 910-point k-mesh for the density and further k-points of its own for the field's response): 23 min on 16 vCPUs (Intel Xeon).", "Together these used 6.8 vCPU-hours."]}}